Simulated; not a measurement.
{"formula": "Y3BiSb2", "space_group": "P-3m1", "property": "orbital make-up of the electronic states", "method": {"name": "r²SCAN+rVV10, with Löwdin's projections of the states", "program": "our DFT code", "known_error": "In our tests on 61 crystals, our DFT code and VASP agreed within 0.05 eV on a centre and 1 point on a share nine times in ten, but another choice of orbitals often changes a share by 10 to 60% of itself, and typically moves a centre by 0.1 eV, or by 0.3 for an early metal's d and 0.7 for a metal's p."}, "notes": ["Our DFT code projects the states on free atoms' orbitals, made orthogonal by Löwdin's method, and our own script averages over energy, so counts and shares are approximate.", "A shell's centre is the mean energy of the middle 80% of its filled states, over all its element's atoms, and its marks are the means around their 10% and 90% points. Its count includes its share of the bonds, so a formally empty shell has one too.", "Energies are from the Fermi level, and states are counted down to −17 eV. A shell may have gaps between its marks, so its centre is a mean and needn't be a level. Weight in a distant band can pull a mark far out, and the centre too.", "Densities of states are of both spins, and are converged to about 5%, except beside narrow peaks and in dips. Those at the Fermi level are averaged over about 0.1 eV, so beside a steep edge they take in its tail.", "The rest of the states lies in shells that aren't named, such as most elements' outer s, or in no orbital, as between the atoms. Most metals' empty p shells aren't projected on, so their neighbours' counts and shares take in part of that weight.", "The d shell of Y is wide enough to take in part of the neighbours' states, so its weight in the filled states and at the Fermi level can be too high.", "These states are calculated without spin–orbit coupling, which would split Bi 6p and Sb 5p."], "structure": {"cell": {"a": 4.394, "c": 10.784}, "sites": [["Y", "1a", 0, 0, 0], ["Y", "2d", "1/3", "2/3", 0.3288], ["Bi", "1b", 0, 0, 0.5], ["Sb", "2d", "1/3", "2/3", 0.835]], "relaxed_in": "r²SCAN+rVV10", "starting_structure": "a calculated one from the Open Quantum Materials Database"}, "values": {"filled_shells": {"Y 4d": {"electrons_per_atom": 2.0, "centre_eV": null, "lower_mark_eV": null, "upper_mark_eV": -1.1}, "Bi 6s": {"electrons_per_atom": 1.6, "centre_eV": -10.76, "lower_mark_eV": -11.1, "upper_mark_eV": -10.1}, "Bi 6p": {"electrons_per_atom": 3.9, "centre_eV": -2.16, "lower_mark_eV": -3.6, "upper_mark_eV": -1.0}, "Sb 5s": {"electrons_per_atom": 1.5, "centre_eV": -9.2, "lower_mark_eV": -9.7, "upper_mark_eV": -8.5}, "Sb 5p": {"electrons_per_atom": 3.9, "centre_eV": -2.36, "lower_mark_eV": -3.7, "upper_mark_eV": -1.2}}, "states_at_the_fermi_level_per_eV_per_atom": 0.11, "mean_states_per_eV_per_atom_in_ranges_from_the_fermi_level": {"−1.5 to 0 eV": 0.38, "−0.3 to 0 eV": 0.1, "0 to 0.3 eV": 0.12, "0 to 1.5 eV": 0.29}, "shares_at_the_fermi_level_percent": {"Y 4d": 60, "Sb 5p": 22, "Bi 6p": 14, "the rest": 3}, "states_at_the_fermi_level_per_eV_per_atom_of_its_element": {"Y 4d": 0.14, "Bi 6s": 0.0, "Bi 6p": 0.098, "Sb 5s": 0.0, "Sb 5p": 0.076}}, "ground_state": {"method": "r²SCAN+rVV10", "program": "our DFT code", "energy_above_hull_meV_per_atom": 0, "magnetic_order": "none"}, "notes_on_the_results": {"notes": ["Part of Y 4d lies far down, among the s bands, which pull its lower mark down to −7.7 eV, and can pull its centre too, which comes out at −2.50 eV, so neither is given as a value.", "Within 1.5 eV of the Fermi level the density of states, per eV and atom and averaged over about 0.1 eV, is highest (1.06) at the lower end of that range. Within 1.5 eV of the Fermi level it is lowest (0.099) at −0.20 eV."]}, "run_times": {"this_property": ["Our DFT code, r²SCAN+rVV10 single point with density of states (6 atoms, 324 k-points, 1,734-point k-mesh for the density of states): 11 s on 16 vCPUs (AMD EPYC)."]}}